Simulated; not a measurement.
{"property": "core-level binding energies and their shifts (XPS)", "surface": "bare Pd(111)", "species": "What this step leaves on the surface.", "step": "Dissociative adsorption, on bare Pd(111): WF₆ dissociates at its bond to F", "equation": "WF₆ → WF₅* + F*", "notation": "A star marks what is bound to the surface.", "molecules": ["WF₆, tungsten hexafluoride"], "structure_from": "r²SCAN+rVV10 in our DFT code relaxed it, after a search with a learned potential. In that functional the step's energy is +0.05 eV, where a negative one is downhill. That doesn't show that the step occurs, and the product may have lower forms.", "series": ["Core levels after a step on several surfaces: WF₆ dissociates at its bond to F, changing the surface", "Core levels after a step on bare Pd(111): WL₆ dissociates at its bond to L, changing the ligand L"], "slab": "The slab was cut from the bulk crystal, with 4 atomic layers. The lowest 2 are held at the bulk's places. Here its cell has 64 Pd, W and 6 F in all, on 1.05 nm², which makes 0.95 of the added species per nm².", "definition": "A binding energy is the energy that takes one electron out of that atom's core shell, with the other electrons relaxed and the nuclei held, as in the main line of an X-ray photoelectron spectrum (XPS). It counts from the Fermi level. For a shift from a gas, the clean face's work function is added. A shift is this line less the other, so that a positive one is a higher binding energy. Its initial-state part is the change in the depth of the shell's Kohn–Sham level without a hole, and its final-state part is the rest, which is negative where the hole is better screened. Satellites, multiplets and vibrations are left out.", "method": "Plane-wave PAW DFT in VASP 6.6.1, in r²SCAN, RPBE and PBEsol, all on that one structure, with a cutoff of 450 eV, real-space projectors, Gaussian smearing of 0.15 eV, a shifted 3×3 mesh, and the Coulomb kernel cut off across the vacuum. The PAW files are Pd, W_sv_GW and F. Each energy is the difference of two self-consistent total energies, with and without the hole (ΔSCF). The hole is spherical and has no spin, and the rest of the core is frozen. The runs have no spin. The electron goes to the Fermi level. Our own classical correction, for a charge and its mirror image with the calculated dipole, takes out the repulsion of the hole's periodic images. Charges are Bader's, from critic2, and count the hole's own. They're only a rough guide to a shift, since a hole makes its atom's basin swell, and the border between two atoms of one element moves easily. So a species' gain of Bader electrons overstates what the hole draws from the slab, most of all where its atom is bonded to the surface. A bond here is a distance within about 0.4 Å of the sum of two covalent radii.", "scale": "The calculation gives only differences, so each functional is made to match one measured line of each element, which no shift depends on: W 4f7/2 at 31.4 eV from the Fermi level in tungsten (as given by the X-Ray Data Booklet); F 1s at 694.31 eV in HF gas (as given by Beach, 1985); Pd 3d5/2 at 335.08 eV from the Fermi level in palladium (as given by NIST Technical Note 1289).", "known_errors": "Our lab check was on faces of metals, clean and with atoms or small molecules. r²SCAN missed 19 measured shifts of the substrate's own top atoms by 0.07 eV on average, or 20% of their mean size (RPBE by 0.06 eV and PBEsol by 0.06 eV), and by 0.1 at most, and had the right sign in 15 of the 15 of 0.2 eV or more. It missed 34 binding energies by 0.20 eV on average, or 0.05% (RPBE by 0.26 eV and PBEsol by 0.27 eV), and by 0.7 at most. In a change of those from one species or surface to another it missed by 0.29 eV, or 23% of the changes' mean size. That met our own marks. It had no case like this one, with such a species on this sort of substrate, so these values' errors may be larger. A transition metal's own line in a compound is less sure: r²SCAN missed 6 measured shifts of Ti, Cr, Fe and Co between gases by 0.45 eV on average, or 18% (HSE06 by 0.30 eV). The scale of W is set in a metallic crystal, and carries over to other materials less well. On such scales r²SCAN's binding energies of gases were off from measurements by -0.1 to +0.1 eV for Sn, -1.2 to -0.3 eV for Ti, -1.1 to -0.3 eV for Cr, +0.3 to +0.4 eV for Fe and +0.2 to +0.9 eV for Co (at most 0.3%), and no other element was tested. A distance between such a line and another element's has that error too, and shifts between like compounds should be surer. On the molecules by which we chose the PAW files, r²SCAN's shifts differed on average from those of all-electron PySCF, whose whole core relaxes, by 0.07 eV for W (1%; 4 molecules; 0.03 eV in the final-state part alone), 0.03 eV for F (3%; 8 molecules; 0.01 eV in the final-state part alone) and 0.12 eV for Pd (in a shift of only 0.0; 2 molecules; 0.01 eV in the final-state part alone). In tests on Al, Cu or Ru, a line moved by 0.02 eV on average and 0.07 at most with the holes twice as far apart, at the same coverage (6 holes, in PBEsol); by 0.01 eV on average and 0.02 at most with a finer k-mesh (6 holes, in PBEsol); by 0.04 eV on average and 0.14 at most with a cutoff of 600 eV and exact projectors (6 holes, in r²SCAN). At the top of a tall species the holes' distance moved one by 0.11 eV. No thicker slab of a metal was tested. No shift of a surface species from a free molecule was checked against measurements, and such a one also has the error of the face's vacuum level. The lines are for this coverage, and include the field of the species in the other cells. In three PBEsol tests outside metals, a quarter of the coverage moved a line by 0.14 to 0.37 eV, or 14 to 27% of the species' change to the vacuum level. A line also depends on its structure: bonds 0.02 Å shorter moved one molecule's Hf 4f by 0.22 eV.", "substrate": {"about": "Its own lines are of a hole in a supercell of 64 atoms of the bulk crystal, at the slab's calculated lattice. The scales' crystals have lattices of their own, so even a pure metal's line can differ a little from the one that sets its scale.", "binding_energy_eV": {"Pd 3d5/2": {"r²SCAN": 335.09, "RPBE": 335.09, "PBEsol": 335.09}}, "clean_face's_work_function_eV": {"r²SCAN": 5.28, "RPBE": 5.08, "PBEsol": 5.4}, "work_function_with_the_species_in_r²SCAN_eV": 6.52}, "lines": [{"line": "W 4f7/2", "atom": "W1", "which_is": "W in F5W, bonded to 5 F, and to 3 Pd of the surface", "atoms_like_it_with_itself": 1, "bond_lengths_ang": {"F": [1.87, 1.89, 1.89, 1.89, 1.89], "surface Pd": [2.68, 2.68, 2.69]}, "height_over_the_clean_face's_outermost_heavy_atom_ang": 2.2, "binding_energy_eV": {"r²SCAN": 34.31, "RPBE": 34.12, "PBEsol": 34.07}, "shifts": [{"from": "free WF6's W bonded to 6 F", "eV": {"r²SCAN": -6.28, "RPBE": -5.98, "PBEsol": -5.71}, "initial-state_part_in_r²SCAN_eV": -2.13, "final-state_part_in_r²SCAN_eV": -4.15}], "in_r²SCAN": {"bader_charge_without_and_with_the_hole_e": [2.85, 2.45], "species'_gain_of_bader_electrons_with_the_hole": 1.2, "correction_for_the_hole's_images_already_included_eV": 0.0}}, {"line": "F 1s", "atom": "F2", "which_is": "F, bonded to 3 Pd of the surface", "atoms_like_it_with_itself": 1, "bond_lengths_ang": {"surface Pd": [2.22, 2.22, 2.22]}, "height_over_the_clean_face's_outermost_heavy_atom_ang": 1.5, "binding_energy_eV": {"r²SCAN": 681.94, "RPBE": 682.0, "PBEsol": 682.11}, "shifts": [{"from": "free WF6's F bonded to W", "eV": {"r²SCAN": -6.17, "RPBE": -6.06, "PBEsol": -5.84}, "initial-state_part_in_r²SCAN_eV": -2.36, "final-state_part_in_r²SCAN_eV": -3.81}], "in_r²SCAN": {"bader_charge_without_and_with_the_hole_e": [-0.62, -0.04], "species'_gain_of_bader_electrons_with_the_hole": 0.47, "correction_for_the_hole's_images_already_included_eV": -0.01}}, {"line": "F 1s", "atom": "F3", "which_is": "F in F5W, bonded to W", "atoms_like_it_with_itself": 1, "bond_lengths_ang": {"W": [1.87]}, "height_over_the_clean_face's_outermost_heavy_atom_ang": 4.1, "doubt": "The hole draws much of an electron from the slab, although it lies over 4 Å above the surface. That state may be weak in a spectrum, whose main line would then lie higher.", "binding_energy_eV": {"r²SCAN": 683.22, "RPBE": 683.32, "PBEsol": 683.37}, "shifts": [{"from": "free WF6's F bonded to W", "eV": {"r²SCAN": -4.9, "RPBE": -4.74, "PBEsol": -4.58}, "initial-state_part_in_r²SCAN_eV": -2.21, "final-state_part_in_r²SCAN_eV": -2.69}], "in_r²SCAN": {"bader_charge_without_and_with_the_hole_e": [-0.56, 0.04], "species'_gain_of_bader_electrons_with_the_hole": 0.83, "correction_for_the_hole's_images_already_included_eV": -0.13}}, {"line": "F 1s", "atom": "F4", "which_is": "F in F5W, bonded to W", "atoms_like_it_with_itself": 4, "bond_lengths_ang": {"W": [1.89]}, "height_over_the_clean_face's_outermost_heavy_atom_ang": 2.5, "binding_energy_eV": {"r²SCAN": 683.61, "RPBE": 683.63, "PBEsol": 683.68}, "shifts": [{"from": "free WF6's F bonded to W", "eV": {"r²SCAN": -4.51, "RPBE": -4.43, "PBEsol": -4.26}, "initial-state_part_in_r²SCAN_eV": -1.53, "final-state_part_in_r²SCAN_eV": -2.98}], "in_r²SCAN": {"bader_charge_without_and_with_the_hole_e": [-0.62, 0.0], "species'_gain_of_bader_electrons_with_the_hole": 0.64, "range_of_the_like_atoms'_initial-state_shifts_from_this_one_eV": [-0.01, 0.07], "correction_for_the_hole's_images_already_included_eV": -0.02}}, {"line": "Pd 3d5/2", "atom": "Pd5", "which_is": "surface Pd bonded to 9 Pd, and to F of the species", "atoms_like_it_with_itself": 3, "bond_lengths_ang": {"Pd": "2.68 to 2.86", "species F": [2.22]}, "height_over_the_clean_face's_outermost_heavy_atom_ang": 0.0, "binding_energy_eV": {"r²SCAN": 334.82, "RPBE": 334.79, "PBEsol": 334.8}, "shifts": [{"from": "the substrate's own line", "eV": {"r²SCAN": -0.27, "RPBE": -0.29, "PBEsol": -0.29}, "initial-state_part_in_r²SCAN_eV": -0.25, "final-state_part_in_r²SCAN_eV": -0.02}], "in_r²SCAN": {"bader_charge_without_and_with_the_hole_e": [0.15, 0.3], "correction_for_the_hole's_images_already_included_eV": 0.0}}, {"line": "Pd 3d5/2", "atom": "Pd6", "which_is": "surface Pd bonded to 9 Pd, and to W of the species", "atoms_like_it_with_itself": 3, "bond_lengths_ang": {"Pd": "2.70 to 2.83", "species W": [2.69]}, "height_over_the_clean_face's_outermost_heavy_atom_ang": 0.1, "binding_energy_eV": {"r²SCAN": 335.4, "RPBE": 335.34, "PBEsol": 335.32}, "shifts": [{"from": "the substrate's own line", "eV": {"r²SCAN": 0.32, "RPBE": 0.25, "PBEsol": 0.23}, "initial-state_part_in_r²SCAN_eV": -0.03, "final-state_part_in_r²SCAN_eV": 0.35}], "in_r²SCAN": {"bader_charge_without_and_with_the_hole_e": [-0.04, 0.15], "range_of_the_like_atoms'_initial-state_shifts_from_this_one_eV": [-0.06, 0.02], "correction_for_the_hole's_images_already_included_eV": 0.0}}], "agreement_of_the_functionals": {"shifts_whose_sign_they_agree_on": 6, "shifts_whose_sign_they_disagree_on": 0, "their_mean_span": "0.26 eV, or 7% of the shifts' mean size"}, "clean_face's_top_atoms'_binding_energies_in_r²SCAN_eV": ["Pd bonded to 9 Pd, 0.0 Å deep: 334.83", "Pd bonded to 12 Pd, 2.2 Å deep: 335.02"], "structure": {"about": "In Å, with z along the outward normal. The atoms with lines are numbered, and the rest of the species and the slab's nearest atoms follow.", "cell_ang": [[11.004, 0.0, 0.0], [-5.502, 9.529, 0.0], [0.0, 0.0, 21.0]], "atoms": ["W1 0.00 0.00 0.00", "F2 -0.05 -4.72 -0.75", "F3 0.06 -0.10 1.86", "F4 1.07 1.53 0.26", "Pd5 1.38 -3.90 -2.24", "Pd6 -1.40 0.82 -2.15", "F 1.54 -1.10 0.14", "F -1.17 -1.47 0.19", "F -1.48 1.13 0.32", "Pd -0.05 -6.38 -2.23", "Pd -1.48 -3.90 -2.24", "Pd 1.32 0.82 -2.18", "Pd -0.04 -1.52 -2.21", "Pd 2.68 -3.14 -4.45", "Pd 2.74 -1.54 -2.21", "Pd 4.10 -3.93 -2.24", "Pd -4.16 0.81 -2.24", "Pd -2.78 3.20 -2.25", "Pd -2.84 -1.55 -2.23", "Pd 1.32 -5.52 -4.49", "Pd -0.05 -3.13 -4.48", "Pd -0.05 3.24 -2.24", "Pd -1.43 -0.74 -4.48", "Pd -0.06 1.63 -4.47", "Pd -2.79 1.62 -4.48", "Pd 2.68 3.20 -2.25"]}, "run_times": ["the ground state of a slab in VASP, in PBEsol and then RPBE and then r²SCAN (71 atoms): 2,141 s on 16 vCPUs (AMD EPYC).", "a core hole of a slab in VASP, in PBEsol and then RPBE and then r²SCAN, 6 runs (71 atoms): 2,277 to 3,191 s each on 16 vCPUs (AMD EPYC, Intel Xeon)."]}